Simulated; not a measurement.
{"formula": "Lu3Al5O12", "space_group": "Ia-3d", "property": "point defect", "of": {"defect": "interstitial Al"}, "method": {"name": "r²SCAN supercell at one k-point, searched from several starting structures in PBEsol, corrected for its size, and set against HSE06's band edges", "program": "VASP 6.6.1, with our DFT code for the band edges and the permittivity, and pydefect 0.10.1 for the correction", "known_error": "This sort of defect wasn't checked systematically, but donors' levels deeper than 0.1 eV were 0.4 eV from measured ones on average, and anion vacancies' 0.6 eV; formation energies were 0.5 eV off for Schottky and Frenkel pairs, nearly all in halides, and a like calculation of neutral oxygen vacancies was 0.8 eV off."}, "notes": ["Charges from +3 to +1 were calculated, in a supercell of 80 atoms whose images lie 10.3 Å apart. There, at one mean-value k-point, away from Γ, VASP relaxed eleven defect structures with PBEsol, and then, with r²SCAN, the best at each charge that the defect held. A relaxation stops, often at its first step in the second functional, once it is predicted to gain under 4 meV more in the first or 8 meV in the second, and that gain is counted. One that runs out of steps may have up to 50 meV left. The size correction (after Kumagai and Oba) uses a static permittivity of 11.7.", "The remaining notes are on the crystal's structure and ground state.", "The gap in r²SCAN is typically 20 to 30% too narrow, by our tests."], "caution": "Some of these results are doubtful; see the notes after them.", "structure": {"cell": {"a": 11.898}, "sites": [["Lu", "24c", 0.125, 0, 0.25], ["Al", "16a", 0, 0, 0], ["Al", "24d", 0.375, 0, 0.25], ["O", "96h", 0.0298, 0.0522, 0.6495]], "relaxed_in": "r²SCAN", "starting_structure": "a calculated one from the Materials Project"}, "values": {"host_band_gap_eV": 6.64, "stable_charges": [3, 2, 1, 0], "further_charges_may_be_stable": true, "transition_levels": [{"charges": "+3/+2", "above_valence_band_eV": 4.94, "below_conduction_band_eV": 1.7}, {"charges": "+2/+1", "above_valence_band_eV": 5.38, "below_conduction_band_eV": 1.26}, {"charges": "+1/0", "above_valence_band_eV": null, "below_conduction_band_eV": null}], "formation_energy_with_fermi_level_at_valence_band_top_eV": {"+3": -7.96, "+2": -3.02, "+1": 2.36, "0": null}, "formation_energy_with_fermi_level_in_mid_gap_eV": 2.0, "growth_for_these_energies": {"favours_the_defect": "most", "chemical_potentials_from_elements_at_0_K_eV": {"Al": -0.04}, "in_equilibrium_with": ["solid Al₂O₃ from the Materials Project", "solid LuAl₃ from the Materials Project"]}, "opposite_growth": {"chemical_potentials_from_elements_at_0_K_eV": {"Al": -6.78}, "in_equilibrium_with": ["O₂ gas at 1000 K and 1 bar", "solid Lu₂O₃ from the Materials Project"], "adds_to_formation_energy_eV": 6.75}, "unpaired_electrons": {"+3": 0, "+2": 1, "+1": 0}, "capture_of_a_carrier": {"charge_before": 2, "captures": "hole", "zero_phonon_line_eV": 4.94, "relaxation_energy_eV": 2.17, "mean_phonon_energy_meV": 55, "huang_rhys_factor": null, "classical_barrier_to_nonradiative_capture_eV": 0.89, "emission_peak_if_radiative_eV": 2.77, "emission_width_at_300_K_eV": 0.92}}, "ground_state": {"method": "r²SCAN", "program": "our DFT code", "energy_above_hull_meV_per_atom": 0, "magnetic_order": "none"}, "notes_on_the_results": {"notes": ["Aligned by the mean electrostatic potential, HSE06's valence-band top lies 1.00 eV below r²SCAN's, and its conduction-band bottom 0.35 eV above r²SCAN's, whose gap is 5.29 eV with the supercell's settings. Unless it is said below, a deep level stays put while those edges move, so its depth changes by that edge's shift.", "The level (+1/0) isn't settled: at a charge of 0, its electron might trap itself in so polar a crystal, and no distortion that would trap it was calculated. It isn't known whether the defect can turn negative.", "At a charge of +3, it has 4 O at 1.69 to 1.81 Å, and one Al atom has moved 1.2 Å away from it. At a charge of +2, with one unpaired electron and 70% of the atoms' spin on one Lu and one Al, it has 4 O at 1.77 to 1.91 Å, and one Lu atom has moved 0.7 Å away from it. At a charge of +1, it has 3 O at 1.77 to 1.88 Å, and one Al atom has moved 0.9 Å away from it.", "From its element at 0 K, whatever else that would form, it costs 0.04 eV less.", "At a charge of +2 the defect can capture a hole from the valence-band top, which frees 4.94 eV. The atoms then move, by 8.4 amu^½ Å in mass-weighted distance, and give 2.17 eV to phonons, so the emission peaks at 2.77 eV. Of that relaxation, 0.55 eV is the correction for the cell's size, mostly for the ions' polarisation beyond it. The motion and its forces are only those within the cell. By the forces that set off that motion, the phonons' mean energy is 55 meV, and so the Huang–Rhys factor is 39. That makes the band 0.81 eV wide at half its height in the cold, and 0.92 eV at 300 K. The two states' parabolas cross 0.89 eV up, which is the classical barrier to capture without light. Any error in HSE06's gap passes into these energies. Stiff modes rule the phonons' mean energy, and far softer ones the atoms' motion, so that Huang–Rhys factor can't be trusted. In our tests in GaN, this method's emission peaks were 0.15 to 0.9 eV too low.", "These further numbers aren't settled. With a calculated band mass of 0.98 free-electron masses, a hydrogen-like model would bind the electron at a charge of 0 by roughly 0.099 eV.", "These numbers aren't settled, and are only for information. With the Fermi level at the valence-band top, the formation energy came out at 8.89 eV or less at a charge of 0. A bound isn't a run's energy, but that of the next charge with a weakly bound carrier added.", "O₂ is taken as no richer than at 1000 K and 1 bar, and all else is at 0 K. With the Fermi level less than 2.65 eV above the valence-band top its energy is below zero, so it would form until it had pushed the Fermi level back.", "The size correction reaches 2.1 eV, so the energy at a charge of +3 is less sure. Each charge's spin was chosen at a k-point that splits degenerate levels, and in PBEsol unless another came close there, so a higher one may be the true one. Only its likeliest places were calculated, so a lower one may have been missed. Only the nearest neighbours are listed, so longer bonds may be left out. HSE06 often makes so wide a gap too narrow, by a few tenths of an eV or, in the widest, by over 2 eV, so levels may lie further from one edge or both than is given, and one just inside the true gap may be missed. The edges' error also passes into the formation energies of charged states, and of those with a shallow or localised carrier."]}, "run_times": {"this_property": ["Our DFT code, r²SCAN single point (80 atoms, 3×3×3 k-mesh): 28 s on 4 vCPUs (Intel Xeon 6975P-C).", "Our DFT code, HSE06 single point (80 atoms, 2×2×2 k-mesh): 4.0 min on 16 vCPUs (Intel Xeon).", "Our DFT code, r²SCAN single point with band energies (80 atoms, 3×3×3 k-mesh, bands at 4 k-points): 29 s on 4 vCPUs (AMD EPYC).", "Our DFT code, r²SCAN DFPT Γ-point phonons, permittivity and Born charges with their ground state (80 atoms, 3×3×3 k-mesh, further k-points of its own for the field's response): 3.8 min on 16 vCPUs (AMD EPYC).", "pydefect, finite-size charge corrections, 16 runs: 2 to 4 s each on 4 vCPUs, summing to 40 s.", "Its runs, timed or not, include those on the perfect crystal, and any on an element, but not those behind its hull of competing phases."]}}